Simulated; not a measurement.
{"material": "amorphous Ta₀.₇Zn₀.₃O₁.₄₉N₀.₃₇ on GaN", "family": "amorphous insulators on GaN and silicon carbide", "design": {"channel": "GaN", "host": "Ta", "guest": "Zn", "share": 0.3, "nitrogen": 0.2}, "what": "one periodic stack of amorphous Ta₀.₇Zn₀.₃O₁.₄₉N₀.₃₇ and GaN(0001), with two interfaces", "formula": "Ga120Ta28Zn12H18N136O67", "method": "Quenched from the melt with the learned potential PET-MAD, and partly relaxed in r²SCAN with the channel's inner planes held. The barriers use this stack's line-up, HSE06 edges for the channel, and dielectric-dependent PBE0 edges for the vibrating glass. The channel is two mirrored halves, whose backs are capped with hydrogen and face each other across a gap.", "check_against_measurements": {"summary": "Barriers for holes were compared with 18 photoemission values from three groups, mostly of simple oxides on GaN. A change of insulator within one group's values was 0.63 eV off, against 1.03 eV for predicting no change, but among the metal oxides alone it was hardly better than predicting no change. Barriers for electrons failed the same check (1.6 eV off, no better than no change), and oxynitrides, the interface's own dipole and the other properties are unchecked.", "properties": {"barrier for holes": {"bar": "missed, with an error in a change of 0.63 eV, where 0.5 was allowed and predicting no change gives 1.03", "least_change_taken_as_resolved": "0.65 eV"}}, "failed": {"barrier for electrons": "an error in a change of 1.63 eV, against a bar of 0.50 and 1.60 for predicting no change"}}, "known_limit": "Against 12 measured cases on GaN and SiC, ten of this method's conduction edges were within about 0.8 eV, as often high as low. MgO's was about 3 eV too low, and that of an oxide of Al and Ti 1.5 eV too high. So a change in the barrier for electrons between insulators was no better than predicting none.", "caveats": ["By our own rule, a cell is partly crystallised if its cations' strongest Bragg peak is over half a perfect crystal's. Glassy ones have 0.15 to 0.4 of it, and some lie between.", "The hybrid's gaps of these glasses can miss those of real films by about 2 eV either way. Silica's is 9.9 eV against a measured 8.9 (Afanas'ev and Stesmans, 2000), and MgO's barriers on GaN are 2.3 eV for holes and 0.1 for electrons, against a measured 1.2 and 2.8 (Supardan and colleagues, 2019)."], "against_photoemission": "This very pair wasn't compared. In the check's Ta₂O₅ on GaN, the insulator's conduction edge over the channel's valence edge is 0.78 eV above one group's measured value, and the barrier for holes is 0.44 eV above one group's measured value. Nitrogen moves the valence edge, and this design may miss by another amount.", "quench_ps": 14.4, "partly_crystallised": false, "strongest_bragg_peak_of_the_cations": 0.248, "barriers_ev": {"electrons": 0.717, "holes": 0.461}, "r2scan_gap_at_one_k_point_ev": 1.932, "largest_force_left_ev_angstrom": 0.056, "structure_from_learned_potential": {"lattice_angstrom": [[9.567, 5.524, 0.0], [-9.567, 5.524, 0.0], [0.0, 0.0, 46.517]], "sites_fractional": [["Ga", 0.0022, 0.4943, 0.601], ["Ga", 0.167, 0.8348, 0.6043], ["Ga", 0.0051, 0.001, 0.6009], ["Ga", 0.1705, 0.3359, 0.6017], ["Ga", 0.3401, 0.6694, 0.6047], ["Ga", 0.3394, 0.1689, 0.6039], ["Ga", 0.5027, 0.4997, 0.602], ["Ga", 0.6722, 0.8353, 0.6018], ["Ga", 0.5022, 0.0009, 0.6011], ["Ga", 0.6724, 0.3365, 0.6021], ["Ga", 0.8358, 0.668, 0.6029], ["Ga", 0.8375, 0.1641, 0.6055], ["N", 0.1714, 0.6678, 0.591], ["N", 0.3325, 0.9996, 0.5896], ["N", 0.1736, 0.1703, 0.5896], ["N", 0.3366, 0.5035, 0.5894], ["N", 0.5039, 0.8334, 0.589], ["N", 0.5027, 0.3325, 0.5887], ["N", 0.671, 0.6687, 0.5888], ["N", 0.8379, 0.002, 0.5891], ["N", 0.6728, 0.1679, 0.5902], ["N", 0.8401, 0.504, 0.5885], ["N", 0.0019, 0.8317, 0.5887], ["N", 0.9998, 0.3279, 0.5885], ["Ga", 0.1679, 0.6674, 0.548], ["Ga", 0.3324, 0.9999, 0.5475], ["Ga", 0.1683, 0.1675, 0.5473], ["Ga", 0.334, 0.5011, 0.5474], ["Ga", 0.5001, 0.8326, 0.5472], ["Ga", 0.5, 0.3328, 0.5472], ["Ga", 0.6676, 0.6671, 0.5471], ["Ga", 0.8338, 0.0009, 0.5472], ["Ga", 0.6684, 0.1673, 0.5477], ["Ga", 0.8342, 0.501, 0.547], ["Ga", 0.0001, 0.8323, 0.5471], ["Ga", 0.9993, 0.3318, 0.547], ["N", 0.0, 0.5, 0.5336], ["N", 0.1667, 0.8333, 0.5336], ["N", 0.0, 0.0, 0.5336], ["N", 0.1667, 0.3333, 0.5336], ["N", 0.3333, 0.6667, 0.5336], ["N", 0.3333, 0.1667, 0.5336], ["N", 0.5, 0.5, 0.5336], ["N", 0.6667, 0.8333, 0.5336], ["N", 0.5, 0.0, 0.5336], ["N", 0.6667, 0.3333, 0.5336], ["N", 0.8333, 0.6667, 0.5336], ["N", 0.8333, 0.1667, 0.5336], ["Ga", 0.0, 0.5, 0.4915], ["Ga", 0.1667, 0.8333, 0.4915], ["Ga", 0.0, 0.0, 0.4915], ["Ga", 0.1667, 0.3333, 0.4915], ["Ga", 0.3333, 0.6667, 0.4915], ["Ga", 0.3333, 0.1667, 0.4915], ["Ga", 0.5, 0.5, 0.4915], ["Ga", 0.6667, 0.8333, 0.4915], ["Ga", 0.5, 0.0, 0.4915], ["Ga", 0.6667, 0.3333, 0.4915], ["Ga", 0.8333, 0.6667, 0.4915], ["Ga", 0.8333, 0.1667, 0.4915], ["N", 0.1667, 0.6667, 0.4777], ["N", 0.3333, 1.0, 0.4777], ["N", 0.1667, 0.1667, 0.4777], ["N", 0.3333, 0.5, 0.4777], ["N", 0.5, 0.8333, 0.4777], ["N", 0.5, 0.3333, 0.4777], ["N", 0.6667, 0.6667, 0.4777], ["N", 0.8333, 1.0, 0.4777], ["N", 0.6667, 0.1667, 0.4777], ["N", 0.8333, 0.5, 0.4777], ["N", 0.0, 0.8333, 0.4777], ["N", 1.0, 0.3333, 0.4777], ["Ga", 0.1667, 0.6667, 0.4357], ["Ga", 0.3333, 1.0, 0.4357], ["Ga", 0.1667, 0.1667, 0.4357], ["Ga", 0.3333, 0.5, 0.4357], ["Ga", 0.5, 0.8333, 0.4357], ["Ga", 0.5, 0.3333, 0.4357], ["Ga", 0.6667, 0.6667, 0.4357], ["Ga", 0.8333, 1.0, 0.4357], ["Ga", 0.6667, 0.1667, 0.4357], ["Ga", 0.8333, 0.5, 0.4357], ["Ga", 0.0, 0.8333, 0.4357], ["Ga", 1.0, 0.3333, 0.4357], ["N", 0.0, 0.5, 0.4219], ["N", 0.1667, 0.8333, 0.4219], ["N", 0.0, 0.0, 0.4219], ["N", 0.1667, 0.3333, 0.4219], ["N", 0.3333, 0.6667, 0.4219], ["N", 0.3333, 0.1667, 0.4219], ["N", 0.5, 0.5, 0.4219], ["N", 0.6667, 0.8333, 0.4219], ["N", 0.5, 0.0, 0.4219], ["N", 0.6667, 0.3333, 0.4219], ["N", 0.8333, 0.6667, 0.4219], ["N", 0.8333, 0.1667, 0.4219], ["Ga", 0.0, 0.5, 0.3798], ["Ga", 0.1667, 0.8333, 0.3798], ["Ga", 0.0, 0.0, 0.3798], ["Ga", 0.1667, 0.3333, 0.3798], ["Ga", 0.3333, 0.6667, 0.3798], ["Ga", 0.3333, 0.1667, 0.3798], ["Ga", 0.5, 0.5, 0.3798], ["Ga", 0.6667, 0.8333, 0.3798], ["Ga", 0.5, 0.0, 0.3798], ["Ga", 0.6667, 0.3333, 0.3798], ["Ga", 0.8333, 0.6667, 0.3798], ["Ga", 0.8333, 0.1667, 0.3798], ["N", 0.1667, 0.6667, 0.3661], ["N", 0.3333, 1.0, 0.3661], ["N", 0.1667, 0.1667, 0.3661], ["N", 0.3333, 0.5, 0.3661], ["N", 0.5, 0.8333, 0.3661], ["N", 0.5, 0.3333, 0.3661], ["N", 0.6667, 0.6667, 0.3661], ["N", 0.8333, 1.0, 0.3661], ["N", 0.6667, 0.1667, 0.3661], ["N", 0.8333, 0.5, 0.3661], ["N", 0.0, 0.8333, 0.3661], ["N", 1.0, 0.3333, 0.3661], ["H", 0.3333, 1.0, 0.3442], ["H", 0.1667, 0.1667, 0.3442], ["H", 0.3333, 0.5, 0.3442], ["H", 0.5, 0.8333, 0.3442], ["H", 0.6667, 0.6667, 0.3442], ["H", 0.6667, 0.1667, 0.3442], ["H", 0.8333, 0.5, 0.3442], ["H", 0.0, 0.8333, 0.3442], ["H", 1.0, 0.3333, 0.3442], ["Ga", 0.003, 0.5023, 1.0], ["Ga", 0.1695, 0.835, 0.0014], ["Ga", 0.0045, 0.0032, 0.0011], ["Ga", 0.171, 0.3388, 0.0013], ["Ga", 0.3368, 0.6683, 0.0], ["Ga", 0.3349, 0.1684, 0.999], ["Ga", 0.5016, 0.5019, 0.0021], ["Ga", 0.6701, 0.8349, 0.0004], ["Ga", 0.5026, 0.0014, 0.0011], ["Ga", 0.6674, 0.336, 0.9964], ["Ga", 0.8362, 0.6659, 0.0011], ["Ga", 0.8333, 0.1674, 0.0007], ["N", 0.1694, 0.6683, 0.014], ["N", 0.3353, 0.0017, 0.0139], ["N", 0.1708, 0.1714, 0.014], ["N", 0.3346, 0.5032, 0.0151], ["N", 0.5032, 0.8346, 0.0143], ["N", 0.5011, 0.333, 0.0134], ["N", 0.6735, 0.6711, 0.0146], ["N", 0.8364, 0.0018, 0.0137], ["N", 0.6676, 0.1699, 0.0133], ["N", 0.8346, 0.4982, 0.0137], ["N", 0.0025, 0.8351, 0.014], ["N", 0.0004, 0.3344, 0.0137], ["Ga", 0.1671, 0.6666, 0.0558], ["Ga", 0.3338, 0.0007, 0.0559], ["Ga", 0.1679, 0.1677, 0.0559], ["Ga", 0.3335, 0.5006, 0.0564], ["Ga", 0.5003, 0.8333, 0.0559], ["Ga", 0.5005, 0.3327, 0.0553], ["Ga", 0.668, 0.6677, 0.0562], ["Ga", 0.8336, 0.0001, 0.0558], ["Ga", 0.6669, 0.168, 0.0554], ["Ga", 0.8329, 0.4988, 0.0554], ["Ga", 0.0001, 0.8333, 0.056], ["Ga", 0.0, 0.3337, 0.0558], ["N", 0.0, 0.5, 0.0696], ["N", 0.1667, 0.8333, 0.0696], ["N", 0.0, 0.0, 0.0696], ["N", 0.1667, 0.3333, 0.0696], ["N", 0.3333, 0.6667, 0.0696], ["N", 0.3333, 0.1667, 0.0696], ["N", 0.5, 0.5, 0.0696], ["N", 0.6667, 0.8333, 0.0696], ["N", 0.5, 0.0, 0.0696], ["N", 0.6667, 0.3333, 0.0696], ["N", 0.8333, 0.6667, 0.0696], ["N", 0.8333, 0.1667, 0.0696], ["Ga", 0.0, 0.5, 0.1117], ["Ga", 0.1667, 0.8333, 0.1117], ["Ga", 0.0, 0.0, 0.1117], ["Ga", 0.1667, 0.3333, 0.1117], ["Ga", 0.3333, 0.6667, 0.1117], ["Ga", 0.3333, 0.1667, 0.1117], ["Ga", 0.5, 0.5, 0.1117], ["Ga", 0.6667, 0.8333, 0.1117], ["Ga", 0.5, 0.0, 0.1117], ["Ga", 0.6667, 0.3333, 0.1117], ["Ga", 0.8333, 0.6667, 0.1117], ["Ga", 0.8333, 0.1667, 0.1117], ["N", 0.1667, 0.6667, 0.1254], ["N", 0.3333, 1.0, 0.1254], ["N", 0.1667, 0.1667, 0.1254], ["N", 0.3333, 0.5, 0.1254], ["N", 0.5, 0.8333, 0.1254], ["N", 0.5, 0.3333, 0.1254], ["N", 0.6667, 0.6667, 0.1254], ["N", 0.8333, 1.0, 0.1254], ["N", 0.6667, 0.1667, 0.1254], ["N", 0.8333, 0.5, 0.1254], ["N", 0.0, 0.8333, 0.1254], ["N", 1.0, 0.3333, 0.1254], ["Ga", 0.1667, 0.6667, 0.1675], ["Ga", 0.3333, 1.0, 0.1675], ["Ga", 0.1667, 0.1667, 0.1675], ["Ga", 0.3333, 0.5, 0.1675], ["Ga", 0.5, 0.8333, 0.1675], ["Ga", 0.5, 0.3333, 0.1675], ["Ga", 0.6667, 0.6667, 0.1675], ["Ga", 0.8333, 1.0, 0.1675], ["Ga", 0.6667, 0.1667, 0.1675], ["Ga", 0.8333, 0.5, 0.1675], ["Ga", 0.0, 0.8333, 0.1675], ["Ga", 1.0, 0.3333, 0.1675], ["N", 0.0, 0.5, 0.1813], ["N", 0.1667, 0.8333, 0.1813], ["N", 0.0, 0.0, 0.1813], ["N", 0.1667, 0.3333, 0.1813], ["N", 0.3333, 0.6667, 0.1813], ["N", 0.3333, 0.1667, 0.1813], ["N", 0.5, 0.5, 0.1813], ["N", 0.6667, 0.8333, 0.1813], ["N", 0.5, 0.0, 0.1813], ["N", 0.6667, 0.3333, 0.1813], ["N", 0.8333, 0.6667, 0.1813], ["N", 0.8333, 0.1667, 0.1813], ["Ga", 0.0, 0.5, 0.2233], ["Ga", 0.1667, 0.8333, 0.2233], ["Ga", 0.0, 0.0, 0.2233], ["Ga", 0.1667, 0.3333, 0.2233], ["Ga", 0.3333, 0.6667, 0.2233], ["Ga", 0.3333, 0.1667, 0.2233], ["Ga", 0.5, 0.5, 0.2233], ["Ga", 0.6667, 0.8333, 0.2233], ["Ga", 0.5, 0.0, 0.2233], ["Ga", 0.6667, 0.3333, 0.2233], ["Ga", 0.8333, 0.6667, 0.2233], ["Ga", 0.8333, 0.1667, 0.2233], ["N", 0.1667, 0.6667, 0.2371], ["N", 0.3333, 1.0, 0.2371], ["N", 0.1667, 0.1667, 0.2371], ["N", 0.3333, 0.5, 0.2371], ["N", 0.5, 0.8333, 0.2371], ["N", 0.5, 0.3333, 0.2371], ["N", 0.6667, 0.6667, 0.2371], ["N", 0.8333, 1.0, 0.2371], ["N", 0.6667, 0.1667, 0.2371], ["N", 0.8333, 0.5, 0.2371], ["N", 0.0, 0.8333, 0.2371], ["N", 1.0, 0.3333, 0.2371], ["H", 0.3333, 1.0, 0.259], ["H", 0.1667, 0.1667, 0.259], ["H", 0.3333, 0.5, 0.259], ["H", 0.5, 0.8333, 0.259], ["H", 0.6667, 0.6667, 0.259], ["H", 0.6667, 0.1667, 0.259], ["H", 0.8333, 0.5, 0.259], ["H", 0.0, 0.8333, 0.259], ["H", 1.0, 0.3333, 0.259], ["O", 0.8367, 0.7611, 0.8088], ["Ta", 0.7376, 0.4091, 0.7787], ["N", 0.1845, 0.5939, 0.7501], ["Zn", 0.8175, 0.8025, 0.8991], ["N", 0.5162, 0.5438, 0.9637], ["O", 0.6411, 0.4481, 0.7525], ["N", 0.629, 0.6499, 0.9082], ["O", 0.3718, 0.6984, 0.6452], ["O", 0.3209, 0.1411, 0.9594], ["O", 0.001, 0.7153, 0.6926], ["Ta", 0.8288, 0.1801, 0.7432], ["O", 0.5993, 0.8047, 0.8181], ["N", 0.0061, 0.8365, 0.9162], ["N", 0.5108, 0.8536, 0.9147], ["O", 0.2426, 0.3259, 0.8063], ["O", 0.5708, 0.3335, 0.6881], ["Zn", 0.8268, 0.3365, 0.9381], ["O", 0.1851, 0.0263, 0.6898], ["O", 0.0039, 0.6696, 0.749], ["O", 0.0268, 0.9884, 0.6394], ["O", 0.1675, 0.8259, 0.7971], ["Ta", 0.0961, 0.6408, 0.7813], ["Zn", 0.5005, 0.201, 0.9345], ["O", 0.8292, 0.1592, 0.9605], ["Ta", 0.521, 0.6774, 0.939], ["O", 0.0979, 0.2611, 0.6942], ["Zn", 0.9928, 0.0948, 0.8817], ["Ta", 0.3582, 0.6015, 0.7699], ["Ta", 0.0051, 0.6878, 0.936], ["Ta", 0.1781, 0.4324, 0.8333], ["O", 0.8516, 0.064, 0.7748], ["N", 0.9002, 0.9094, 0.8641], ["Ta", 0.2464, 0.1891, 0.8363], ["O", 0.0372, 0.2851, 0.7498], ["Ta", 0.0929, 0.6289, 0.7165], ["O", 0.8821, 0.9175, 0.6874], ["Ta", 0.4749, 0.4921, 0.885], ["O", 0.0073, 0.2948, 0.8113], ["O", 0.336, 0.4663, 0.7399], ["O", 0.1772, 0.6755, 0.9179], ["O", 0.6693, 0.1615, 0.9147], ["O", 0.8212, 0.1352, 0.7045], ["Zn", 0.9955, 0.6254, 0.6552], ["Zn", 0.6346, 0.4905, 0.9422], ["O", 0.3431, 0.5191, 0.8558], ["O", 0.0215, 0.5163, 0.9597], ["O", 0.0151, 0.3579, 0.9166], ["O", 0.1598, 0.1502, 0.7567], ["Ta", 0.683, 0.018, 0.9308], ["N", 0.8595, 0.1563, 0.6476], ["O", 0.1368, 0.1413, 0.9117], ["O", 0.9258, 0.5111, 0.7977], ["N", 0.4323, 0.3267, 0.8529], ["O", 0.1434, 0.821, 0.6446], ["Ta", 0.1967, 0.2843, 0.7285], ["Ta", 0.9931, 0.875, 0.8364], ["O", 0.6429, 0.0497, 0.7519], ["Ta", 0.3931, 0.168, 0.6824], ["O", 0.4733, 0.7787, 0.7575], ["O", 0.489, 0.9874, 0.64], ["O", 0.6168, 0.6012, 0.8543], ["Ta", 0.1611, 0.0153, 0.9334], ["Ta", 0.3431, 0.9924, 0.7897], ["O", 0.3824, 0.1681, 0.8072], ["O", 0.6582, 0.4728, 0.8106], ["O", 0.1663, 0.833, 0.9604], ["Ta", 0.5656, 0.291, 0.8343], ["O", 0.6628, 0.8487, 0.96], ["Ta", 0.9222, 0.5206, 0.8669], ["N", 0.3379, 0.675, 0.959], ["Ta", 0.6604, 0.504, 0.662], ["Ta", 0.7672, 0.9841, 0.6732], ["O", 0.3623, 0.9871, 0.7517], ["Ta", 0.0149, 0.3247, 0.6649], ["Zn", 0.6276, 0.933, 0.7858], ["O", 0.9778, 0.6906, 0.8505], ["O", 0.7461, 0.3855, 0.855], ["Zn", 0.0068, 0.1777, 0.9415], ["O", 0.4611, 0.9393, 0.8047], ["N", 0.6679, 0.344, 0.9558], ["O", 0.4322, 0.0276, 0.6927], ["O", 0.0195, 0.4607, 0.6963], ["N", 0.5231, 0.5151, 0.6416], ["O", 0.6363, 0.2397, 0.7974], ["N", 0.3264, 0.9941, 0.9136], ["Ta", 0.4145, 0.859, 0.6698], ["O", 0.6928, 0.3786, 0.6399], ["O", 0.6236, 0.6012, 0.6942], ["Zn", 0.4078, 0.7618, 0.8305], ["O", 0.8189, 0.3409, 0.7495], ["O", 0.5168, 0.1219, 0.8556], ["O", 0.3453, 0.5237, 0.9129], ["O", 0.6894, 0.8527, 0.6419], ["O", 0.8405, 0.6667, 0.6446], ["O", 0.4896, 0.3628, 0.908], ["Zn", 0.4802, 0.9299, 0.7291], ["Ta", 0.0441, 0.1734, 0.7882], ["N", 0.0647, 0.0466, 0.8122], ["O", 0.4984, 0.988, 0.9609], ["O", 0.1636, 0.3586, 0.9615], ["O", 0.2647, 0.7505, 0.6988], ["O", 0.8379, 0.0272, 0.9118], ["N", 0.2502, 0.6007, 0.8057], ["O", 0.1372, 0.2505, 0.8577], ["O", 0.3289, 0.8162, 0.8605], ["O", 0.8971, 0.537, 0.9063], ["O", 0.0321, 0.0239, 0.9619], ["Ta", 0.3474, 0.9821, 0.8721], ["O", 0.8588, 0.6548, 0.9614], ["Zn", 0.535, 0.6733, 0.6644], ["Ta", 0.6451, 0.6567, 0.8166], ["Ta", 0.176, 0.4983, 0.9344], ["O", 0.9958, 0.4684, 0.6412], ["O", 0.0569, 0.4738, 0.8571], ["O", 0.5009, 0.574, 0.7877], ["Zn", 0.5369, 0.4542, 0.7218], ["Ta", 0.3588, 0.8412, 0.9353], ["N", 0.5715, 0.8769, 0.6899], ["Ta", 0.0337, 0.8912, 0.671], ["N", 0.203, 0.002, 0.853], ["O", 0.1589, 0.3551, 0.6412], ["O", 0.3478, 0.2714, 0.7112], ["O", 0.3615, 0.174, 0.6439]]}, "structure_after_r2scan": {"lattice_angstrom": [[9.567, 5.524, 0.0], [-9.567, 5.524, 0.0], [0.0, 0.0, 46.517]], "sites_fractional": [["Ga", 1.0, 0.4935, 0.6004], ["Ga", 0.1644, 0.8335, 0.6041], ["Ga", 0.0024, 0.9999, 0.6012], ["Ga", 0.1688, 0.335, 0.6017], ["Ga", 0.3347, 0.6685, 0.6041], ["Ga", 0.3369, 0.1674, 0.604], ["Ga", 0.5004, 0.5009, 0.6031], ["Ga", 0.6708, 0.8343, 0.6011], ["Ga", 0.5003, 0.9996, 0.6022], ["Ga", 0.6696, 0.3356, 0.6021], ["Ga", 0.8335, 0.6671, 0.6027], ["Ga", 0.8352, 0.1629, 0.6054], ["N", 0.1675, 0.6671, 0.5901], ["N", 0.3316, 0.9987, 0.5898], ["N", 0.1716, 0.1689, 0.5897], ["N", 0.3347, 0.5032, 0.5895], ["N", 0.5017, 0.8329, 0.5891], ["N", 0.5001, 0.333, 0.5892], ["N", 0.6687, 0.6669, 0.5886], ["N", 0.8369, 0.0021, 0.5886], ["N", 0.6701, 0.1668, 0.5904], ["N", 0.8372, 0.5027, 0.5885], ["N", 0.9996, 0.8312, 0.5886], ["N", 0.9983, 0.3269, 0.5883], ["Ga", 0.1673, 0.6674, 0.5477], ["Ga", 0.3326, 0.9999, 0.5477], ["Ga", 0.168, 0.1673, 0.5475], ["Ga", 0.3339, 0.5011, 0.5475], ["Ga", 0.4999, 0.8329, 0.5473], ["Ga", 0.4996, 0.3332, 0.5475], ["Ga", 0.6672, 0.6666, 0.5471], ["Ga", 0.8339, 0.0011, 0.5471], ["Ga", 0.6679, 0.1669, 0.5479], ["Ga", 0.8337, 0.5009, 0.547], ["Ga", 0.9998, 0.8324, 0.5471], ["Ga", 0.9991, 0.3315, 0.5469], ["N", 0.0, 0.5, 0.5336], ["N", 0.1667, 0.8333, 0.5336], ["N", 0.0, 0.0, 0.5336], ["N", 0.1667, 0.3333, 0.5336], ["N", 0.3333, 0.6667, 0.5336], ["N", 0.3333, 0.1667, 0.5336], ["N", 0.5, 0.5, 0.5336], ["N", 0.6667, 0.8333, 0.5336], ["N", 0.5, 0.0, 0.5336], ["N", 0.6667, 0.3333, 0.5336], ["N", 0.8333, 0.6667, 0.5336], ["N", 0.8333, 0.1667, 0.5336], ["Ga", 0.0, 0.5, 0.4915], ["Ga", 0.1667, 0.8333, 0.4915], ["Ga", 0.0, 0.0, 0.4915], ["Ga", 0.1667, 0.3333, 0.4915], ["Ga", 0.3333, 0.6667, 0.4915], ["Ga", 0.3333, 0.1667, 0.4915], ["Ga", 0.5, 0.5, 0.4915], ["Ga", 0.6667, 0.8333, 0.4915], ["Ga", 0.5, 0.0, 0.4915], ["Ga", 0.6667, 0.3333, 0.4915], ["Ga", 0.8333, 0.6667, 0.4915], ["Ga", 0.8333, 0.1667, 0.4915], ["N", 0.1667, 0.6667, 0.4777], ["N", 0.3333, 1.0, 0.4777], ["N", 0.1667, 0.1667, 0.4777], ["N", 0.3333, 0.5, 0.4777], ["N", 0.5, 0.8333, 0.4777], ["N", 0.5, 0.3333, 0.4777], ["N", 0.6667, 0.6667, 0.4777], ["N", 0.8333, 1.0, 0.4777], ["N", 0.6667, 0.1667, 0.4777], ["N", 0.8333, 0.5, 0.4777], ["N", 0.0, 0.8333, 0.4777], ["N", 1.0, 0.3333, 0.4777], ["Ga", 0.1667, 0.6667, 0.4357], ["Ga", 0.3333, 1.0, 0.4357], ["Ga", 0.1667, 0.1667, 0.4357], ["Ga", 0.3333, 0.5, 0.4357], ["Ga", 0.5, 0.8333, 0.4357], ["Ga", 0.5, 0.3333, 0.4357], ["Ga", 0.6667, 0.6667, 0.4357], ["Ga", 0.8333, 1.0, 0.4357], ["Ga", 0.6667, 0.1667, 0.4357], ["Ga", 0.8333, 0.5, 0.4357], ["Ga", 0.0, 0.8333, 0.4357], ["Ga", 1.0, 0.3333, 0.4357], ["N", 0.0, 0.5, 0.4219], ["N", 0.1667, 0.8333, 0.4219], ["N", 0.0, 0.0, 0.4219], ["N", 0.1667, 0.3333, 0.4219], ["N", 0.3333, 0.6667, 0.4219], ["N", 0.3333, 0.1667, 0.4219], ["N", 0.5, 0.5, 0.4219], ["N", 0.6667, 0.8333, 0.4219], ["N", 0.5, 0.0, 0.4219], ["N", 0.6667, 0.3333, 0.4219], ["N", 0.8333, 0.6667, 0.4219], ["N", 0.8333, 0.1667, 0.4219], ["Ga", 0.0, 0.5, 0.3798], ["Ga", 0.1667, 0.8333, 0.3798], ["Ga", 0.0, 0.0, 0.3798], ["Ga", 0.1667, 0.3333, 0.3798], ["Ga", 0.3333, 0.6667, 0.3798], ["Ga", 0.3333, 0.1667, 0.3798], ["Ga", 0.5, 0.5, 0.3798], ["Ga", 0.6667, 0.8333, 0.3798], ["Ga", 0.5, 0.0, 0.3798], ["Ga", 0.6667, 0.3333, 0.3798], ["Ga", 0.8333, 0.6667, 0.3798], ["Ga", 0.8333, 0.1667, 0.3798], ["N", 0.1667, 0.6667, 0.3661], ["N", 0.3333, 1.0, 0.3661], ["N", 0.1667, 0.1667, 0.3661], ["N", 0.3333, 0.5, 0.3661], ["N", 0.5, 0.8333, 0.3661], ["N", 0.5, 0.3333, 0.3661], ["N", 0.6667, 0.6667, 0.3661], ["N", 0.8333, 1.0, 0.3661], ["N", 0.6667, 0.1667, 0.3661], ["N", 0.8333, 0.5, 0.3661], ["N", 0.0, 0.8333, 0.3661], ["N", 1.0, 0.3333, 0.3661], ["H", 0.3333, 1.0, 0.3442], ["H", 0.1667, 0.1667, 0.3442], ["H", 0.3333, 0.5, 0.3442], ["H", 0.5, 0.8333, 0.3442], ["H", 0.6667, 0.6667, 0.3442], ["H", 0.6667, 0.1667, 0.3442], ["H", 0.8333, 0.5, 0.3442], ["H", 0.0, 0.8333, 0.3442], ["H", 1.0, 0.3333, 0.3442], ["Ga", 0.9986, 0.5009, 0.0002], ["Ga", 0.1649, 0.833, 0.0012], ["Ga", 0.0011, 0.0015, 0.0012], ["Ga", 0.1667, 0.3368, 0.0011], ["Ga", 0.3317, 0.6663, 0.9999], ["Ga", 0.3304, 0.1658, 0.999], ["Ga", 0.4976, 0.501, 0.0012], ["Ga", 0.6662, 0.8335, 0.0006], ["Ga", 0.4977, 0.9984, 0.0013], ["Ga", 0.6637, 0.3326, 0.9969], ["Ga", 0.8317, 0.6638, 0.0015], ["Ga", 0.8291, 0.1649, 0.0007], ["N", 0.1656, 0.6671, 0.0142], ["N", 0.3312, 0.9996, 0.0139], ["N", 0.1674, 0.1702, 0.014], ["N", 0.3311, 0.5015, 0.0148], ["N", 0.4992, 0.8325, 0.0142], ["N", 0.4973, 0.3319, 0.0131], ["N", 0.6686, 0.6692, 0.0144], ["N", 0.833, 0.9996, 0.0138], ["N", 0.6636, 0.1663, 0.0136], ["N", 0.8305, 0.4962, 0.0139], ["N", 0.9991, 0.8336, 0.0141], ["N", 0.9964, 0.3325, 0.0137], ["Ga", 0.1667, 0.6666, 0.0559], ["Ga", 0.3331, 0.0003, 0.0558], ["Ga", 0.1677, 0.1677, 0.0558], ["Ga", 0.3331, 0.5004, 0.0562], ["Ga", 0.4997, 0.833, 0.0559], ["Ga", 0.5, 0.3328, 0.0551], ["Ga", 0.6671, 0.6673, 0.056], ["Ga", 0.8331, 0.9998, 0.0558], ["Ga", 0.6663, 0.1674, 0.0555], ["Ga", 0.8325, 0.4985, 0.0556], ["Ga", 0.9998, 0.8332, 0.056], ["Ga", 0.9995, 0.3334, 0.0557], ["N", 0.0, 0.5, 0.0696], ["N", 0.1667, 0.8333, 0.0696], ["N", 0.0, 0.0, 0.0696], ["N", 0.1667, 0.3333, 0.0696], ["N", 0.3333, 0.6667, 0.0696], ["N", 0.3333, 0.1667, 0.0696], ["N", 0.5, 0.5, 0.0696], ["N", 0.6667, 0.8333, 0.0696], ["N", 0.5, 0.0, 0.0696], ["N", 0.6667, 0.3333, 0.0696], ["N", 0.8333, 0.6667, 0.0696], ["N", 0.8333, 0.1667, 0.0696], ["Ga", 0.0, 0.5, 0.1117], ["Ga", 0.1667, 0.8333, 0.1117], ["Ga", 0.0, 0.0, 0.1117], ["Ga", 0.1667, 0.3333, 0.1117], ["Ga", 0.3333, 0.6667, 0.1117], ["Ga", 0.3333, 0.1667, 0.1117], ["Ga", 0.5, 0.5, 0.1117], ["Ga", 0.6667, 0.8333, 0.1117], ["Ga", 0.5, 0.0, 0.1117], ["Ga", 0.6667, 0.3333, 0.1117], ["Ga", 0.8333, 0.6667, 0.1117], ["Ga", 0.8333, 0.1667, 0.1117], ["N", 0.1667, 0.6667, 0.1254], ["N", 0.3333, 1.0, 0.1254], ["N", 0.1667, 0.1667, 0.1254], ["N", 0.3333, 0.5, 0.1254], ["N", 0.5, 0.8333, 0.1254], ["N", 0.5, 0.3333, 0.1254], ["N", 0.6667, 0.6667, 0.1254], ["N", 0.8333, 1.0, 0.1254], ["N", 0.6667, 0.1667, 0.1254], ["N", 0.8333, 0.5, 0.1254], ["N", 0.0, 0.8333, 0.1254], ["N", 1.0, 0.3333, 0.1254], ["Ga", 0.1667, 0.6667, 0.1675], ["Ga", 0.3333, 1.0, 0.1675], ["Ga", 0.1667, 0.1667, 0.1675], ["Ga", 0.3333, 0.5, 0.1675], ["Ga", 0.5, 0.8333, 0.1675], ["Ga", 0.5, 0.3333, 0.1675], ["Ga", 0.6667, 0.6667, 0.1675], ["Ga", 0.8333, 1.0, 0.1675], ["Ga", 0.6667, 0.1667, 0.1675], ["Ga", 0.8333, 0.5, 0.1675], ["Ga", 0.0, 0.8333, 0.1675], ["Ga", 1.0, 0.3333, 0.1675], ["N", 0.0, 0.5, 0.1813], ["N", 0.1667, 0.8333, 0.1813], ["N", 0.0, 0.0, 0.1813], ["N", 0.1667, 0.3333, 0.1813], ["N", 0.3333, 0.6667, 0.1813], ["N", 0.3333, 0.1667, 0.1813], ["N", 0.5, 0.5, 0.1813], ["N", 0.6667, 0.8333, 0.1813], ["N", 0.5, 0.0, 0.1813], ["N", 0.6667, 0.3333, 0.1813], ["N", 0.8333, 0.6667, 0.1813], ["N", 0.8333, 0.1667, 0.1813], ["Ga", 0.0, 0.5, 0.2233], ["Ga", 0.1667, 0.8333, 0.2233], ["Ga", 0.0, 0.0, 0.2233], ["Ga", 0.1667, 0.3333, 0.2233], ["Ga", 0.3333, 0.6667, 0.2233], ["Ga", 0.3333, 0.1667, 0.2233], ["Ga", 0.5, 0.5, 0.2233], ["Ga", 0.6667, 0.8333, 0.2233], ["Ga", 0.5, 0.0, 0.2233], ["Ga", 0.6667, 0.3333, 0.2233], ["Ga", 0.8333, 0.6667, 0.2233], ["Ga", 0.8333, 0.1667, 0.2233], ["N", 0.1667, 0.6667, 0.2371], ["N", 0.3333, 1.0, 0.2371], ["N", 0.1667, 0.1667, 0.2371], ["N", 0.3333, 0.5, 0.2371], ["N", 0.5, 0.8333, 0.2371], ["N", 0.5, 0.3333, 0.2371], ["N", 0.6667, 0.6667, 0.2371], ["N", 0.8333, 1.0, 0.2371], ["N", 0.6667, 0.1667, 0.2371], ["N", 0.8333, 0.5, 0.2371], ["N", 0.0, 0.8333, 0.2371], ["N", 1.0, 0.3333, 0.2371], ["H", 0.3333, 1.0, 0.259], ["H", 0.1667, 0.1667, 0.259], ["H", 0.3333, 0.5, 0.259], ["H", 0.5, 0.8333, 0.259], ["H", 0.6667, 0.6667, 0.259], ["H", 0.6667, 0.1667, 0.259], ["H", 0.8333, 0.5, 0.259], ["H", 0.0, 0.8333, 0.259], ["H", 1.0, 0.3333, 0.259], ["O", 0.8166, 0.7559, 0.8075], ["Ta", 0.7135, 0.3929, 0.7783], ["N", 0.1605, 0.5802, 0.7505], ["Zn", 0.8043, 0.8047, 0.899], ["N", 0.5085, 0.5361, 0.9621], ["O", 0.6061, 0.4185, 0.7527], ["N", 0.6072, 0.6607, 0.905], ["O", 0.3416, 0.6944, 0.6439], ["O", 0.3136, 0.1363, 0.9595], ["O", 0.9926, 0.7089, 0.6917], ["Ta", 0.7985, 0.1596, 0.7432], ["O", 0.5705, 0.7944, 0.8176], ["N", 0.9973, 0.8353, 0.9162], ["N", 0.4992, 0.8511, 0.9148], ["O", 0.2174, 0.3192, 0.8054], ["O", 0.5574, 0.3241, 0.6874], ["Zn", 0.8157, 0.3304, 0.9366], ["O", 0.1754, 0.0172, 0.6901], ["O", 0.9852, 0.658, 0.7482], ["O", 0.0196, 0.9857, 0.6397], ["O", 0.1273, 0.8098, 0.7988], ["Ta", 0.07, 0.6296, 0.7819], ["Zn", 0.4915, 0.1607, 0.9384], ["O", 0.8183, 0.1488, 0.9608], ["Ta", 0.5082, 0.6729, 0.9389], ["O", 0.0764, 0.247, 0.6936], ["Zn", 0.9794, 0.0892, 0.8807], ["Ta", 0.3312, 0.5901, 0.7696], ["Ta", 0.9926, 0.684, 0.9364], ["Ta", 0.149, 0.421, 0.8331], ["O", 0.8244, 0.0524, 0.7752], ["N", 0.8854, 0.9051, 0.8632], ["Ta", 0.229, 0.1857, 0.8351], ["O", 0.0099, 0.2646, 0.7485], ["Ta", 0.0823, 0.6227, 0.7166], ["O", 0.8729, 0.9085, 0.6878], ["Ta", 0.4591, 0.4997, 0.8836], ["O", 0.9809, 0.2828, 0.8112], ["O", 0.3092, 0.4536, 0.7396], ["O", 0.1659, 0.6709, 0.9177], ["O", 0.66, 0.1517, 0.9144], ["O", 0.7919, 0.1112, 0.7047], ["Zn", 0.9922, 0.6221, 0.6548], ["Zn", 0.5864, 0.4401, 0.9417], ["O", 0.3214, 0.5232, 0.8541], ["O", 0.015, 0.5186, 0.9602], ["O", 0.9973, 0.3514, 0.9179], ["O", 0.1429, 0.1421, 0.7571], ["Ta", 0.6748, 0.0101, 0.931], ["N", 0.8543, 0.1553, 0.6473], ["O", 0.1244, 0.1383, 0.9114], ["O", 0.9, 0.5001, 0.7976], ["N", 0.4091, 0.3245, 0.8515], ["O", 0.136, 0.8178, 0.6441], ["Ta", 0.1775, 0.2712, 0.728], ["Ta", 0.9742, 0.8677, 0.835], ["O", 0.6097, 0.0366, 0.7519], ["Ta", 0.3821, 0.1578, 0.6825], ["O", 0.4422, 0.7686, 0.7571], ["O", 0.4862, 0.986, 0.6412], ["O", 0.5976, 0.5976, 0.8521], ["Ta", 0.1503, 0.0134, 0.9331], ["Ta", 0.3018, 0.9816, 0.7917], ["O", 0.3648, 0.1685, 0.8068], ["O", 0.6371, 0.4647, 0.8096], ["O", 0.1586, 0.8302, 0.9602], ["Ta", 0.547, 0.2898, 0.8342], ["O", 0.65, 0.8417, 0.9601], ["Ta", 0.9001, 0.5161, 0.8674], ["N", 0.3272, 0.6694, 0.9589], ["Ta", 0.6558, 0.5005, 0.6623], ["Ta", 0.7621, 0.9778, 0.6725], ["O", 0.3183, 0.9753, 0.7535], ["Ta", 0.011, 0.3227, 0.6638], ["Zn", 0.5865, 0.9223, 0.7864], ["O", 0.9566, 0.6852, 0.8509], ["O", 0.7209, 0.3857, 0.8565], ["Zn", 0.9974, 0.175, 0.941], ["O", 0.4212, 0.9285, 0.805], ["N", 0.6564, 0.3257, 0.9564], ["O", 0.426, 0.02, 0.6939], ["O", 0.0132, 0.4572, 0.6954], ["N", 0.5212, 0.523, 0.6429], ["O", 0.6193, 0.23, 0.7992], ["N", 0.3159, 0.9899, 0.9132], ["Ta", 0.4044, 0.8485, 0.6694], ["O", 0.6851, 0.3742, 0.6401], ["O", 0.6311, 0.5923, 0.6963], ["Zn", 0.3791, 0.7341, 0.8331], ["O", 0.7966, 0.325, 0.7495], ["O", 0.5018, 0.1198, 0.8554], ["O", 0.3266, 0.5205, 0.9123], ["O", 0.699, 0.8549, 0.6402], ["O", 0.8354, 0.6622, 0.6442], ["O", 0.4791, 0.3733, 0.9058], ["Zn", 0.4329, 0.9188, 0.7316], ["Ta", 0.0198, 0.1645, 0.7872], ["N", 0.0463, 0.0399, 0.8111], ["O", 0.4865, 0.9835, 0.9609], ["O", 0.1549, 0.3559, 0.9614], ["O", 0.262, 0.7514, 0.7015], ["O", 0.8274, 0.0174, 0.9117], ["N", 0.2211, 0.5898, 0.8052], ["O", 0.1199, 0.2482, 0.8573], ["O", 0.3133, 0.8117, 0.8615], ["O", 0.883, 0.5328, 0.9072], ["O", 0.0247, 0.0224, 0.962], ["Ta", 0.3328, 0.9792, 0.8711], ["O", 0.8531, 0.6549, 0.9622], ["Zn", 0.5457, 0.6773, 0.6688], ["Ta", 0.6245, 0.652, 0.8146], ["Ta", 0.1628, 0.4943, 0.9346], ["O", 0.9913, 0.4661, 0.6403], ["O", 0.0296, 0.4632, 0.8568], ["O", 0.4791, 0.5654, 0.7862], ["Zn", 0.5184, 0.439, 0.721], ["Ta", 0.3437, 0.8345, 0.9343], ["N", 0.5624, 0.8516, 0.6863], ["Ta", 0.0238, 0.8845, 0.6709], ["N", 0.1876, 0.9957, 0.851], ["O", 0.1575, 0.3512, 0.641], ["O", 0.3313, 0.2633, 0.71], ["O", 0.3525, 0.1659, 0.644]]}, "definitions": "The barrier for holes is the channel's valence edge less the insulator's, and that for electrons is the insulator's conduction edge less the channel's. By our own rule, the glass's valence edge passes over one filled level for every 20 anions, which in oxides usually puts it 0.2 to 0.7 eV under the highest, and with nitrogen can put it further. Its conduction edge passes over up to as many empty levels that are spread over fewer than ten atoms.", "run_times": ["r²SCAN and HSE06 on the channel's crystal (4 atoms): 11 s on 16 vCPUs (Intel Xeon).", "melt, quench and vibrations of the glass with PET-MAD, 6 runs (106 atoms): 2,419 to 3,362 s each on 4 vCPUs (AMD EPYC).", "r²SCAN relaxation of the glass in the DFT code, 6 runs (106 atoms): 447 to 1,446 s each on 16 vCPUs (Intel Xeon).", "levels of the glass in the DFT code, once with HSE06 and twice with dielectric-dependent PBE0, 6 runs (106 atoms): 379 to 686 s each on 16 vCPUs (Intel Xeon).", "melt and quench of the insulator on the channel with PET-MAD, 10 runs (291 atoms): 920 to 1,784 s each on 16 vCPUs (AMD EPYC, Intel Xeon).", "r²SCAN relaxation of the stack in the DFT code, 10 runs (381 atoms): 364 to 1,590 s each on 16 vCPUs (Intel Xeon)."]}